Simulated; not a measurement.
{"formula": "Pt2Te3", "space_group": "R-3m", "property": "dilute substitutional solute", "of": {"solute": "Sn"}, "method": {"name": "r²SCAN+rVV10 supercell, relaxed in a fixed cell and corrected for its strain", "program": "dft", "known_error": "In pure non-magnetic metals, plain r²SCAN missed 22 measured heats of solution by 0.13 eV on average and up to 0.5, 32 changes of volume by 0.6 Å³ and up to 3.8, with transition metals' the worst, and 18 bindings with a vacancy by 0.07 eV and up to 0.2, and all three heats at saturation were 0.3 to 0.7 eV too high; no compound was checked."}, "notes": ["One atom of Sn took the place of one of Te or Pt in a supercell of 70 atoms that repeats every 10.6 Å, and the atoms were relaxed in the fixed cell. Each of five unlike sites was calculated.", "An element's sites are numbered in the order in which the structure lists them.", "The values leave out spin–orbit coupling."], "values": {"replaces": "Te", "site": ["Te", "6c", 0, 0, 0.3584], "heat_of_solution_from_its_element_eV": -0.43, "chemical_potential_of_the_replaced_atom_for_that_heat_from_its_element_eV": -0.52, "heat_of_solution_at_saturation_eV": 0.52, "change_of_volume_Å3_per_solute_atom": -1.4}, "structure": {"cell": {"a": 4.012, "c": 51.653}, "sites": [["Pt", "6c", 0, 0, 0.0514], ["Pt", "6c", 0, 0, 0.1526], ["Te", "6c", 0, 0, 0.2551], ["Te", "6c", 0, 0, 0.3584], ["Te", "6c", 0, 0, 0.4625]], "relaxed_in": "r²SCAN+rVV10", "starting_structure": "a measured one from the Crystallography Open Database"}, "ground_state": {"method": "r²SCAN+rVV10", "program": "dft", "energy_above_hull_meV_per_atom": 0, "magnetic_order": "none"}, "notes_on_the_results": {"notes": ["Its heat of solution on Te2 is −0.43 eV, counted from grey Sn (space group Fd-3m), so dissolving it gives off heat. That is for the growth of the host that favours the solute most, with a chemical potential, counted from the element at 0 K, of −0.52 eV for Te, in equilibrium with solid Pt₃Te₄ from the Materials Project. The heat would be −0.38 eV on Te1, −0.31 eV on Te3, 0.72 eV on Pt2 and 0.90 eV on Pt1, in the growth that favours each. So those differences needn't be site preferences. The Sn prefers the site of Te2 to that of Pt2 by 1.21 eV where the host is grown poorest in Te, and the site of Te2 to that of Pt2 by 1.12 eV where it is poorest in Pt. At saturation the heat on Te2 is 0.52 eV, with chemical potentials, counted from the elements at 0 K, of −0.96 eV for Sn and −0.52 eV for Te, in equilibrium with solid Pt₃Te₄ from the Materials Project and solid PtSnTe (structure by analogy). That heat depends on how stable solid PtSnTe really is, for which only a predicted structure was used. The higher the heat at saturation, the less dissolves. r²SCAN+rVV10 puts grey tin about 0.1 eV too low beside the metal, which raises a heat that is counted from it.", "With the Sn on Te2, relaxing moves the nearest atoms: 3 Pt by 0.01 Å outwards. The Sn ends 0.03 Å off the site, and as nearest neighbours has 3 Pt at 2.71 Å. By the cell's stress and the host's bulk modulus, each atom of Sn would shrink the crystal by 1.4 Å³, or 6% of a mean atom's volume. This state has no moments, and no run started with one on the solute.", "On Te1 the Sn would change the volume by −1.3 Å³, and has 3 Pt at 2.74 Å. On Te3 it would change the volume by −1.1 Å³, and has 3 Pt at 2.64 Å. On Pt2 it would change the volume by +7.3 Å³, and has 3 Pt at 2.73 Å and 3 Te at 2.91 Å. On Pt1 it would change the volume by +8.6 Å³, and has 6 Te at 2.89 Å.", "No site between the atoms was calculated. Each cell was relaxed again after the Sn had been pushed 0.3 Å off its place, so that no symmetry could hold it. That gained no more than 0.02 eV. A lower form may still have been missed. Zero-point motion and the entropy of vibrations are left out."]}, "run_times": {"this_property": ["Choice of a supercell: 2 s on 16 vCPUs (Intel Xeon).", "r²SCAN+rVV10 single point (10 atoms, 756 k-points): 34 s on 16 vCPUs (AMD EPYC).", "r²SCAN+rVV10 single point, 12 runs: from 35 s (10 atoms, 756 k-points) to 7.9 min (70 atoms, 108 k-points) on 16 vCPUs (AMD EPYC), summing to 48 min.", "r²SCAN+rVV10 relaxation in a fixed cell, 15 runs (70 atoms, 12 k-points): from 88 s (4 steps) to 2.5 min (6 steps) on 16 vCPUs, summing to 29 min.", "Together these used 20 vCPU-hours.", "Its runs, timed or not, include those on the perfect crystal, but not any shared ones behind its elements' energies and its competing phases."]}}